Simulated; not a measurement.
{"formula": "LaFe4Sb12", "space_group": "Im-3", "property": "magnetic moments under pressure", "method": {"name": "r²SCAN, from cells of slightly less and more volume with the shape and atoms relaxed, at 0 K", "program": "dft", "known_error": "In our tests of r²SCAN on three strongly magnetic metals, the net moment's fall with pressure was within 12% of the measured one in two of them, but three times too small in YFe₂, and in 29 crystals whose d ln m/d ln V was 1 or more, another meta-GGA found no magnetic order in half, and typically differed by a factor of two in the rest."}, "notes": ["The values leave out spin–orbit coupling.", "The remaining notes are on the crystal's structure and ground state.", "r²SCAN puts the magnetic metals Cr, Fe and Co too low in energy beside many of their compounds, so one that has been made can seem unstable, most of all where that element is among its competing phases.", "r²SCAN can give a metal moments that are too large, or that the real one lacks, and can choose the wrong order."], "caution": "Some of these results are doubtful; see the notes after them.", "structure": {"cell": {"a": 9.173}, "sites": [["La", "2a", 0, 0, 0], ["Fe", "8c", 0.25, 0.25, 0.25], ["Sb", "24g", 0, 0.1614, 0.3364]], "relaxed_in": "r²SCAN", "starting_structure": "a calculated one from the Materials Project"}, "values": {"log_moment_slope_with_log_volume": 6.15, "hydrostatic_bulk_modulus_GPa": 77.3}, "measured": ["Measured: bulk modulus 89 GPa (skutterudite, 298 K, 99% dense)."], "ground_state": {"method": "r²SCAN", "program": "dft", "energy_above_hull_meV_per_atom": 46, "magnetic_order": "antiferromagnetic"}, "notes_on_the_results": {"notes": ["With 2% less and more volume (steps of 0.02 in ln V), and the shape and atoms relaxed, in the same magnetic order, the pressure changes by +1.65 and −1.44 GPa, which is a bulk modulus of 77.3 GPa.", "The integral of the spin density's size, which is 0.35 μB per atom, changes by −11.83% when squeezed and by +12.76% when stretched, so d ln m/d ln V is 6.15.", "Its elastic constants give a hydrostatic bulk modulus of 72.4 GPa instead, so the modulus and any slopes are rough."]}, "run_times": {"this_property": ["r²SCAN relaxation in a fixed cell, 3 runs (34 atoms, 128 k-points, spin-polarised): from 58 s (2 steps) to 73 s (3 steps) on 16 vCPUs (AMD EPYC), summing to 3.3 min."]}}